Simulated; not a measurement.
{"material": "amorphous SiO₂/largely crystalline HfO₂ with an oxide layer of 75% Ge and 25% In", "family": "dipole layers between amorphous silica and largely crystalline hafnia", "design": {"dopant": "In", "codopant": "Ge", "share": 75}, "added_cations_1e14_per_cm2": {"Ge": 5.44, "In": 1.81}, "method": "Learned potentials made this structure. NEP89 quenched the two films, and PET-MAD relaxed them, and then, with every mass set to 25 u, melted the middle of the stack at 5000 K, held it at 3200 K for 4.5 ps, cooled it to 1400 K in 9 ps and then to 100 K, and relaxed it. r²SCAN at 500 eV (PAW, Γ point, dipole correction) then relaxed it for up to 12 steps, towards 0.12 eV/Å. Atoms tagged 0 stayed where the potentials put them, and those tagged 2 moved as one body. The undoped stacks' and crystalline oxides' values were calculated beforehand in the DFT code, with the same PAW files. A threshold shift is the vacuum step of a blank, which is the same stack with a layer of HfO₂, less this stack's.", "check_against_measurements": "This method missed its check: for six elements, differences between mean shifts were 0.32 V off, where 0.25 was allowed and predicting no change gives 0.44. That supports a large change's direction, and not its size. The other quantities are unchecked. No measured shift was compared for Ge. No measured shift was compared for In.", "limits": "There is no silicon channel, gate metal or fixed charge, and the layer was put at the interface by hand. The potentials have no explicit long-range electrostatics. PET-MAD's energies favour large dipoles more than r²SCAN's do, so it probably exaggerates differences between layers. The slab's free faces can set its gap. The melt's height is fixed by an assumed volume for each oxide, which the added thickness mostly repeats.", "note": "This is one small glass. Its step scatters from glass to glass by 0.6 to 1.2 V, depending on the layer, so only the mean of many is a prediction. A state's shares are as the DFT code divides it among the atoms, and another division would give other shares.", "zero_of_the_shifts": "The blank only adds HfO₂ to HfO₂, which should shift nothing, yet its vacuum step lies 0.26 ± 0.05 V from that of the stack with no layer, for an unknown cause. So the zero of these shifts is unsure by about that much, and those from the blank were mostly more negative than the measured ones. This layer's mean shift is negative from the blank and positive from the stack with no layer, so the calculation doesn't show which way it moves a threshold.", "threshold_shift_of_all_cells_V": {"mean": -0.107, "standard_error": 0.071, "cells": 124, "mean_from_the_stack_with_no_layer": 0.168}, "r2SCAN": {"vacuum_step_hafnia_less_silica_eV": -1.151, "slab_gap_eV": 3.396, "highest_filled_state_shares": {"Si": 0.0, "O": 0.94, "Hf": 0.06, "Ge": 0.0, "In": 0.0}, "lowest_empty_state_shares": {"Si": 0.03, "O": 0.6, "Hf": 0.08, "Ge": 0.13, "In": 0.16}, "threshold_shift_V": -0.465, "largest_force_left_eV_per_angstrom": 0.2, "dopants": {"Ge": {"effective_coordination_number": 4.25, "oxygen_bond_angstrom": 1.786, "share_of_its_oxygens_on_Si": 0.04, "share_of_its_oxygens_on_Hf": 0.83}, "In": {"effective_coordination_number": 4.38, "oxygen_bond_angstrom": 2.107, "share_of_its_oxygens_on_Si": 0.22, "share_of_its_oxygens_on_Hf": 0.56}}, "Si_O_Si_bridges": 45, "oxygens_on_one_Si": 6, "O_O_bonds": 0}, "structure_from_the_learned_potentials": {"cell_angstrom": [10.5, 10.5, 29.0], "elements": "Si O Si O O O O O O Si O O O O Si Si O Si O Si O O O O Si O Si Si O O Si O O Si Si Si O O O Si O Si O O O Si Si Si Si O O O O O O O O O O O Si Si O O Si O O Si O O O O Hf O O O O O O O O O O O Hf Hf Hf O Hf O O O O O Hf Hf O O Hf O Hf O O O Hf O O O O Hf Hf O O Hf O O O O Hf Hf O O Hf Hf O O Hf O O Hf O O O Hf Hf O O O Hf O Hf O Hf O Ge O O In O Ge O O O Ge Ge O O O O O Ge O O O In O Ge", "tags": "11101010110010101110000110000110000010011010110111100110111000100001110011112122211211121222111221212222121122212221211121121112211112211221222211111111111111111111111", "positions_angstrom": [[6.218, 9.82, 10.644], [0.119, 0.664, 10.148], [2.395, 8.316, 12.451], [9.895, 1.526, 6.108], [5.849, 2.633, 12.449], [2.95, 8.216, 5.386], [3.986, 8.28, 12.171], [3.954, 6.67, 8.811], [5.651, 7.912, 17.788], [0.437, 0.117, 11.653], [7.539, 0.433, 5.339], [5.524, 9.154, 5.311], [1.516, 7.124, 11.733], [8.316, 4.594, 7.751], [8.197, 10.395, 12.762], [4.426, 3.384, 8.634], [5.328, 2.687, 17.877], [6.97, 5.305, 8.45], [1.86, 2.554, 10.311], [0.412, 2.685, 6.651], [1.203, 8.597, 7.297], [1.874, 0.763, 8.275], [1.94, 2.366, 6.235], [6.341, 6.773, 7.935], [8.197, 5.61, 11.369], [10.326, 4.081, 6.086], [7.068, 9.426, 5.781], [8.041, 10.284, 8.381], [0.317, 2.795, 8.28], [5.62, 8.522, 9.878], [1.984, 2.451, 11.919], [9.375, 7.399, 7.331], [2.1, 6.208, 6.88], [9.219, 7.242, 5.714], [4.06, 9.236, 6.04], [2.875, 1.327, 7.085], [0.805, 1.474, 12.491], [3.12, 4.274, 8.305], [8.546, 5.795, 5.389], [7.386, 2.948, 12.844], [6.845, 9.567, 12.167], [1.636, 7.568, 6.107], [7.531, 6.719, 12.319], [5.764, 4.244, 8.28], [7.36, 5.562, 9.98], [4.796, 1.999, 11.404], [8.265, 1.59, 6.216], [5.116, 7.75, 8.498], [0.552, 6.739, 10.486], [4.596, 3.024, 10.19], [8.296, 10.056, 14.328], [0.289, 7.352, 5.181], [3.415, 0.221, 6.042], [9.769, 5.918, 11.043], [1.722, 9.66, 11.791], [9.588, 9.929, 8.045], [8.094, 4.085, 11.973], [3.436, 1.815, 12.245], [7.596, 10.224, 9.896], [7.849, 1.303, 7.795], [10.303, 8.498, 8.095], [2.657, 5.803, 8.355], [1.445, 5.901, 9.423], [7.112, 9.356, 7.413], [8.732, 4.411, 6.208], [4.313, 8.902, 7.592], [8.168, 8.371, 5.18], [0.993, 1.697, 9.26], [9.323, 10.278, 18.702], [0.008, 8.044, 9.643], [4.19, 2.051, 7.731], [7.878, 3.098, 5.715], [1.043, 4.248, 14.301], [7.369, 3.392, 14.441], [7.513, 5.636, 20.163], [7.229, 6.159, 15.761], [0.682, 4.136, 23.819], [4.192, 5.72, 20.026], [4.184, 4.136, 23.819], [0.683, 9.385, 23.82], [9.435, 1.726, 21.81], [4.11, 0.604, 20.123], [4.05, 3.138, 19.898], [7.684, 9.384, 23.819], [4.057, 9.648, 18.469], [2.333, 7.702, 15.913], [4.112, 4.415, 18.349], [4.185, 9.384, 23.82], [2.56, 7.038, 19.746], [5.934, 9.702, 22.0], [5.932, 1.729, 21.81], [9.435, 9.701, 21.999], [6.02, 5.278, 18.205], [0.107, 1.419, 17.418], [0.748, 9.958, 18.035], [2.433, 8.234, 23.39], [4.18, 6.944, 23.757], [0.709, 8.53, 16.678], [9.435, 2.985, 23.392], [0.434, 3.089, 19.608], [4.184, 5.569, 22.289], [7.686, 4.135, 23.82], [7.686, 6.943, 23.76], [4.185, 1.695, 23.767], [6.017, 7.022, 19.666], [2.434, 4.454, 22.001], [4.489, 3.932, 15.782], [5.947, 0.109, 18.39], [9.435, 4.449, 21.997], [5.934, 2.984, 23.393], [9.435, 8.234, 23.391], [7.761, 9.322, 16.925], [0.684, 6.943, 23.764], [4.186, 0.322, 22.294], [2.428, 6.98, 21.806], [0.883, 5.965, 20.141], [0.685, 1.694, 23.766], [2.521, 0.618, 18.107], [6.077, 2.684, 16.0], [8.606, 4.759, 15.791], [2.436, 1.732, 21.812], [6.086, 8.464, 14.884], [9.493, 1.652, 19.707], [2.434, 2.986, 23.394], [0.745, 0.59, 20.131], [2.009, 8.796, 19.063], [2.349, 1.938, 19.683], [5.935, 4.452, 22.002], [5.935, 6.977, 21.808], [5.806, 1.774, 19.672], [4.386, 6.641, 15.845], [2.371, 3.242, 17.904], [7.588, 0.626, 20.144], [7.685, 0.319, 22.292], [0.684, 5.571, 22.29], [7.743, 2.983, 19.498], [9.74, 4.939, 14.199], [7.684, 1.693, 23.762], [0.686, 0.322, 22.293], [4.334, 8.262, 19.884], [7.686, 5.568, 22.29], [9.437, 6.977, 21.808], [5.934, 8.234, 23.39], [2.435, 9.706, 22.003], [7.584, 9.78, 18.69], [6.032, 0.801, 15.489], [2.538, 5.968, 17.933], [5.704, 7.412, 12.797], [8.971, 5.344, 17.864], [7.021, 9.884, 15.472], [1.704, 2.499, 15.092], [2.154, 8.254, 14.06], [5.226, 0.568, 10.759], [5.991, 7.276, 16.23], [4.103, 5.278, 14.743], [7.441, 8.394, 19.682], [3.497, 9.037, 16.666], [1.812, 3.908, 12.555], [0.221, 4.112, 16.484], [7.687, 3.37, 16.94], [7.619, 4.571, 18.727], [2.347, 5.609, 14.924], [8.101, 1.502, 12.58], [4.922, 5.522, 13.288], [0.489, 4.91, 18.48], [9.582, 9.881, 12.133], [1.194, 2.57, 16.728]]}, "structure_after_r2SCAN": {"cell_angstrom": [10.5, 10.5, 29.0], "elements": "Si O Si O O O O O O Si O O O O Si Si O Si O Si O O O O Si O Si Si O O Si O O Si Si Si O O O Si O Si O O O Si Si Si Si O O O O O O O O O O O Si Si O O Si O O Si O O O O Hf O O O O O O O O O O O Hf Hf Hf O Hf O O O O O Hf Hf O O Hf O Hf O O O Hf O O O O Hf Hf O O Hf O O O O Hf Hf O O Hf Hf O O Hf O O Hf O O O Hf Hf O O O Hf O Hf O Hf O Ge O O In O Ge O O O Ge Ge O O O O O Ge O O O In O Ge", "tags": "11101010110010101110000110000110000010011010110111100110111000100001110011112122211211121222111221212222121122212221211121121112211112211221222211111111111111111111111", "positions_angstrom": [[6.206, 9.813, 10.675], [0.054, 0.679, 10.125], [2.362, 8.281, 12.3], [9.895, 1.526, 6.108], [5.882, 2.535, 12.424], [2.95, 8.216, 5.386], [3.946, 8.112, 12.061], [3.954, 6.67, 8.811], [5.108, 7.435, 17.938], [0.429, 0.052, 11.585], [7.539, 0.433, 5.339], [5.524, 9.154, 5.311], [1.441, 7.074, 11.703], [8.316, 4.594, 7.751], [8.216, 10.284, 12.828], [4.426, 3.384, 8.634], [5.034, 2.185, 17.885], [6.976, 5.281, 8.48], [1.833, 2.52, 10.351], [0.412, 2.685, 6.651], [1.203, 8.597, 7.297], [1.874, 0.763, 8.275], [1.94, 2.366, 6.235], [6.369, 6.77, 8.005], [8.166, 5.49, 11.422], [10.326, 4.081, 6.086], [7.068, 9.426, 5.781], [8.041, 10.284, 8.381], [0.317, 2.795, 8.28], [5.617, 8.525, 9.885], [1.908, 2.432, 11.968], [9.375, 7.399, 7.331], [2.1, 6.208, 6.88], [9.219, 7.242, 5.714], [4.06, 9.236, 6.04], [2.875, 1.327, 7.085], [0.821, 1.339, 12.498], [3.12, 4.274, 8.305], [8.546, 5.795, 5.389], [7.371, 2.843, 12.945], [6.863, 9.552, 12.172], [1.636, 7.568, 6.107], [7.431, 6.58, 12.348], [5.764, 4.244, 8.28], [7.338, 5.398, 10.033], [4.762, 1.981, 11.414], [8.265, 1.59, 6.216], [5.119, 7.753, 8.515], [0.489, 6.683, 10.458], [4.6, 2.993, 10.184], [8.262, 9.763, 14.368], [0.289, 7.352, 5.181], [3.415, 0.221, 6.042], [9.715, 5.86, 11.042], [1.736, 9.605, 11.556], [9.588, 9.929, 8.045], [8.126, 3.984, 12.098], [3.414, 1.931, 12.302], [7.552, 10.262, 9.888], [7.849, 1.303, 7.795], [10.303, 8.498, 8.095], [2.657, 5.803, 8.355], [1.42, 5.88, 9.4], [7.112, 9.356, 7.413], [8.732, 4.411, 6.208], [4.313, 8.902, 7.592], [8.168, 8.371, 5.18], [0.981, 1.693, 9.263], [8.862, 9.98, 18.462], [-0.042, 8.006, 9.636], [4.19, 2.051, 7.731], [7.878, 3.098, 5.715], [0.83, 4.155, 14.407], [7.22, 3.254, 14.545], [7.155, 5.093, 20.251], [6.934, 5.951, 15.949], [0.313, 3.565, 23.898], [3.853, 5.166, 20.144], [3.815, 3.565, 23.898], [0.314, 8.814, 23.899], [9.066, 1.156, 21.889], [3.792, 0.044, 20.206], [3.71, 2.563, 19.948], [7.314, 8.813, 23.898], [3.699, 9.085, 18.588], [2.211, 7.67, 15.68], [3.779, 3.907, 18.43], [3.816, 8.814, 23.898], [2.209, 6.474, 19.817], [5.565, 9.131, 22.079], [5.563, 1.158, 21.889], [9.066, 9.13, 22.078], [5.668, 4.794, 18.319], [0.054, 0.77, 16.964], [0.412, 9.514, 17.971], [2.064, 7.663, 23.469], [3.811, 6.374, 23.836], [0.506, 8.229, 16.505], [9.066, 2.414, 23.471], [0.047, 2.474, 19.535], [3.815, 4.999, 22.368], [7.317, 3.564, 23.899], [7.317, 6.372, 23.839], [3.816, 1.124, 23.845], [5.646, 6.494, 19.752], [2.064, 3.883, 22.08], [4.268, 3.754, 15.878], [5.614, -0.38, 18.444], [9.066, 3.878, 22.076], [5.565, 2.413, 23.472], [9.066, 7.663, 23.47], [7.141, 8.691, 16.85], [0.315, 6.372, 23.843], [3.816, -0.248, 22.373], [2.059, 6.409, 21.885], [0.539, 5.37, 20.235], [0.316, 1.123, 23.844], [2.183, 0.053, 18.293], [5.805, 2.417, 16.063], [8.322, 4.576, 15.893], [2.067, 1.161, 21.89], [5.851, 8.222, 14.758], [9.074, 1.127, 19.838], [2.065, 2.415, 23.473], [0.313, 0.008, 20.16], [1.687, 8.156, 18.908], [1.984, 1.389, 19.745], [5.566, 3.881, 22.08], [5.566, 6.407, 21.887], [5.444, 1.26, 19.727], [4.182, 6.571, 15.778], [2.086, 2.638, 17.924], [7.236, 0.038, 20.242], [7.316, -0.251, 22.371], [0.314, 5.0, 22.369], [7.387, 2.456, 19.535], [9.56, 4.964, 14.428], [7.315, 1.122, 23.841], [0.316, -0.249, 22.372], [3.942, 7.712, 20.061], [7.317, 4.998, 22.369], [9.068, 6.406, 21.887], [5.565, 7.664, 23.468], [2.066, 9.135, 22.081], [7.21, 9.292, 18.722], [6.007, 0.572, 15.446], [2.252, 5.283, 18.105], [5.555, 7.139, 12.82], [8.701, 4.932, 17.991], [6.849, 9.579, 15.338], [1.655, 2.414, 15.012], [2.086, 8.365, 13.897], [5.142, 0.508, 10.828], [5.797, 7.218, 16.339], [3.928, 5.114, 14.83], [7.154, 7.816, 19.586], [3.323, 8.908, 16.623], [1.532, 3.848, 12.618], [-0.064, 3.63, 16.495], [7.356, 3.116, 17.038], [7.298, 4.088, 18.767], [2.156, 5.529, 14.934], [8.144, 1.408, 12.807], [4.749, 5.277, 13.354], [0.201, 4.349, 18.525], [9.598, 9.823, 12.149], [1.011, 2.135, 16.582]]}, "run_times": ["melt and quench of 2 cells with the learned potential PET-MAD, 64 runs (167 atoms): 2,345 to 8,513 s each on 4 vCPUs (AMD EPYC, Intel Xeon).", "r²SCAN relaxation, 126 runs (167 atoms): 116 to 744 s each on 16 vCPUs (AMD EPYC, Intel Xeon).", "HSE06 single point, 4 runs (167 atoms): 436 to 985 s each on 16 vCPUs (AMD EPYC, Intel Xeon).", "r²SCAN relaxation (167 atoms): 988 s on 16 vCPUs (Intel Xeon)."]}